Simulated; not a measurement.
{"formula": "GeSe", "space_group": "Pnma", "property": "a dopant's or impurity's charge states, levels and formation energy", "of": {"defect": "interstitial Mo"}, "series": ["Guests between the atoms in GeSe (Pnma)", "Mo between the atoms in different crystals"], "results": {"r²SCAN+rVV10": {"method": {"name": "r²SCAN+rVV10 supercell at one k-point, searched from several starting structures in PBEsol, corrected for its size, and set against HSE06's band edges", "program": "VASP 6.6.1 for the supercells and the alignment of the band edges, and our DFT code for the host's permittivities, gap in HSE06 and competing phases, with our own scripts for the search, the relaxations and the size correction", "known_error": "As it's run here, against 10 measured levels of interstitials (all in Si or Ge), this method was 0.08 eV off on average, or 7% of the gap (18% at worst), where guessing mid-gap is 27% off. Any that it didn't find in the gap (2) count as at its edge. That passed our mark. As it's run here, against 33 measured levels of 4d and 5d metals on a site (21 in Si or Ge), this method was 0.18 eV off on average, or 14% of the gap (35% at worst), and mostly too high, where guessing mid-gap is 26% off. Any that it didn't find in the gap (5) count as at its edge. That passed our mark. The tests of the method as it's run here weren't blind: the calculation, and our rules for which values count, were refined after results on those cases had been seen, though nothing was fitted to them. Formation energies were checked only for 8 interstitial 3d metals in Si, and were 0.43 eV (16%) from measured ones on average, and mostly too low.", "formation_energies": "They are VASP's, and aren't shifted to our DFT code's, since no repeat in that code gave one. Only one of the host's elements is set by our DFT code's formation energy of the host. VASP's PAW files here are lighter, and on 247 binary compounds such files' formation energies differed from our DFT code's by 2% on average, but by up to 0.6 eV an ion in oxides."}, "values": {"stable_charges": null, "transition_levels": null, "formation_energy_with_fermi_level_at_valence_band_top_eV": null, "formation_energy_with_fermi_level_in_mid_gap_eV": null}}, "HSE06": {"method": {"name": "HSE06 supercell at one k-point, with the atoms relaxed from where r²SCAN+rVV10 left them after a search in PBEsol, and corrected for its size", "program": "Our DFT code, after the semilocal runs in VASP 6.6.1, with our own scripts for the search, the relaxations and the size correction", "known_error": "As it's run here, against 9 measured levels of interstitials (all in Si or Ge), this method was 0.13 eV off on average, or 12% of the gap (28% at worst), where guessing mid-gap is 26% off. Any that it didn't find in the gap (2) count as at its edge. That missed our pass mark, since it lacked over a fifth of the levels. It gave no value for 1 more. As it's run here, against 33 measured levels of 4d and 5d metals on a site (21 in Si or Ge), this method was 0.12 eV off on average, or 10% of the gap (32% at worst), and mostly too high, where guessing mid-gap is 26% off. Any that it didn't find in the gap (6) count as at its edge. That passed our mark. The tests of the method as it's run here weren't blind: the calculation, and our rules for which values count, were refined after results on those cases had been seen, though nothing was fitted to them."}, "values": {"stable_charges": null, "transition_levels": null}}, "DD-RSH-CAM": {"method": {"name": "DD-RSH-CAM supercell at one k-point, with the atoms relaxed from where r²SCAN+rVV10 left them after a search in PBEsol, and corrected for its size", "program": "Our DFT code, after the semilocal runs in VASP 6.6.1, with our own scripts for the search, the relaxations and the size correction", "known_error": "As it's run here, against 9 measured levels of interstitials (all in Si or Ge), this method was 0.23 eV off on average, or 20% of the gap (54% at worst), and mostly too high, where guessing mid-gap is 26% off. Any that it didn't find in the gap (2) count as at its edge. That missed our pass mark, since it lacked over a fifth of the levels. It gave no value for 1 more. As it's run here, against 31 measured levels of 4d and 5d metals on a site (21 in Si or Ge), this method was 0.17 eV off on average, or 13% of the gap (32% at worst), and mostly too high, where guessing mid-gap is 25% off. Any that it didn't find in the gap (6) count as at its edge. That passed our mark. It gave no value for 2 more. The tests of the method as it's run here weren't blind: the calculation, and our rules for which values count, were refined after results on those cases had been seen, though nothing was fitted to them."}, "values": {"stable_charges": null, "transition_levels": null}}}, "explaining_quantities": {"about": "These are for the first supercell, and the charges that came out stable, except those whose energy is only an estimate. Each functional relaxes from the last one's structure, and stops once it's predicted to gain under 8 meV more (16 in r²SCAN, after its first step), so distances may be a few hundredths of an Å off its own minimum, or still the last one's. One k-point can split bonds that should be equal, by as much as 6% for a soft centre in a narrow gap, and so a splitting of that size doesn't show a real distortion. A guest's move off its site may be false too. Orbitals are Kohn–Sham ones at the supercell's one k-point, which misses the band edges, and count from that functional's own valence-band top with no correction for the cell's charge, so they aren't transition levels. The nearest atoms needn't all be bonded.", "host_band_edges_on_r²SCAN+rVV10's_structure_with_the_mean_potentials_aligned": {"r²SCAN+rVV10": {"valence_band_top_eV": 0.0, "conduction_band_bottom_eV": 1.02}, "HSE06": {"valence_band_top_eV": -0.15, "conduction_band_bottom_eV": 1.21}}, "r²SCAN+rVV10": {"moments_and_shares": "within VASP's atomic spheres", "by_charge": {"+3": {"is_settled": false, "nearest_atoms_Å": {"Se": [2.56, 2.68, 2.71], "Ge": [2.6, 2.67, 2.72]}, "largest_move_of_a_host_atom_Å": 1.15, "the_cell's_moment_μB": 3, "moment_on_the_guest_μB": 1.87, "highest_filled_orbital": {"percent_on_the_guest": 28}, "lowest_empty_orbital": {"eV": 0.67, "percent_on_the_guest": 32}}, "+1": {"is_settled": false, "nearest_atoms_Å": {"Ge": [2.56, 2.59, 2.6], "Se": [2.55, 2.61, 2.68]}, "largest_move_of_a_host_atom_Å": 0.86, "the_cell's_moment_μB": 1, "moment_on_the_guest_μB": 0.81, "highest_filled_orbital": {"eV": 0.33, "percent_on_the_guest": 54}, "lowest_empty_orbital": {"eV": 1.0, "percent_on_the_guest": 52}}, "0": {"is_settled": false, "nearest_atoms_Å": {"Ge": [2.57, 2.61, 2.62], "Se": [2.56, 2.59, 2.66]}, "largest_move_of_a_host_atom_Å": 0.8, "the_cell's_moment_μB": 2, "moment_on_the_guest_μB": 1.2, "highest_filled_orbital": {"eV": 0.43, "percent_on_the_guest": 28}, "lowest_empty_orbital": {"eV": 0.93, "percent_on_the_guest": 26}}, "-3": {"is_settled": false, "nearest_atoms_Å": {"Se": [2.56, 2.57], "Ge": [2.52, 2.56, 2.58, 2.68]}, "largest_move_of_a_host_atom_Å": 1.12, "the_cell's_moment_μB": 1, "moment_on_the_guest_μB": 0.88, "highest_filled_orbital": {"eV": 0.29}, "lowest_empty_orbital": {"eV": 0.82, "percent_on_the_guest": 46}}, "-4": {"is_settled": false, "nearest_atoms_Å": {"Ge": [2.52, 2.64], "Se": [2.55, 2.6]}, "largest_move_of_a_host_atom_Å": 1.17, "the_cell's_moment_μB": 0, "highest_filled_orbital": {"eV": 0.39, "percent_on_the_guest": 51}, "lowest_empty_orbital": {"eV": 1.05, "percent_on_the_guest": 32}}}}, "HSE06": {"moments_and_shares": "Hirshfeld's and Voronoi's, in our DFT code", "by_charge": {"+3": {"is_settled": false, "nearest_atoms_Å": {"Se": [2.55, 2.6, 2.71], "Ge": [2.62, 2.71, 2.86]}, "largest_move_of_a_host_atom_Å": 1.18, "the_cell's_moment_μB": 3, "moment_on_the_guest_μB": 2.12, "highest_filled_orbital": {"eV": 0.05, "percent_on_the_guest": 21}, "lowest_empty_orbital": {"eV": 1.19, "percent_on_the_guest": 21}}, "+1": {"is_settled": false, "nearest_atoms_Å": {"Ge": [2.55, 2.58, 2.58], "Se": [2.56, 2.59, 2.65]}, "largest_move_of_a_host_atom_Å": 0.85, "the_cell's_moment_μB": 1, "moment_on_the_guest_μB": 0.81, "highest_filled_orbital": {"percent_on_the_guest": 36}, "lowest_empty_orbital": {"eV": 1.47, "percent_on_the_guest": 26}}, "0": {"is_settled": false, "nearest_atoms_Å": {"Ge": [2.56, 2.6, 2.62], "Se": [2.56, 2.57, 2.62]}, "largest_move_of_a_host_atom_Å": 0.75, "the_cell's_moment_μB": 2, "moment_on_the_guest_μB": 1.19, "highest_filled_orbital": {"eV": 0.46}, "lowest_empty_orbital": {"eV": 1.31, "percent_on_the_guest": 13}}, "-3": {"is_settled": false, "nearest_atoms_Å": {"Ge": [2.56, 2.58, 2.67], "Se": [2.55, 2.57]}, "largest_move_of_a_host_atom_Å": 1.1, "the_cell's_moment_μB": 1, "moment_on_the_guest_μB": 0.91, "highest_filled_orbital": {"eV": 0.31, "percent_on_the_guest": 10}, "lowest_empty_orbital": {"eV": 1.27, "percent_on_the_guest": 27}}, "-4": {"is_settled": false, "nearest_atoms_Å": {"Ge": [2.63], "Se": [2.58]}, "largest_move_of_a_host_atom_Å": 1.16, "the_cell's_moment_μB": 0, "highest_filled_orbital": {"eV": 0.34, "percent_on_the_guest": 35}, "lowest_empty_orbital": {"eV": 1.48, "percent_on_the_guest": 17}}}}, "DD-RSH-CAM": {"moments_and_shares": "Hirshfeld's and Voronoi's, in our DFT code", "by_charge": {"+3": {"is_settled": false, "nearest_atoms_Å": {"Se": [2.61, 2.69], "Ge": [2.63, 2.73, 2.9]}, "largest_move_of_a_host_atom_Å": 1.14, "the_cell's_moment_μB": 3, "moment_on_the_guest_μB": 2.19, "highest_filled_orbital": {"eV": -0.02, "percent_on_the_guest": 17}, "lowest_empty_orbital": {"eV": 1.21, "percent_on_the_guest": 17}}, "+1": {"is_settled": false, "nearest_atoms_Å": {"Ge": [2.56, 2.59, 2.59], "Se": [2.55, 2.59, 2.65]}, "largest_move_of_a_host_atom_Å": 0.85, "the_cell's_moment_μB": 1, "moment_on_the_guest_μB": 0.88, "highest_filled_orbital": {"eV": 0.29, "percent_on_the_guest": 36}, "lowest_empty_orbital": {"eV": 1.45, "percent_on_the_guest": 22}}, "0": {"is_settled": false, "nearest_atoms_Å": {"Ge": [2.57, 2.61, 2.63], "Se": [2.56, 2.57, 2.62]}, "largest_move_of_a_host_atom_Å": 0.76, "the_cell's_moment_μB": 2, "moment_on_the_guest_μB": 1.32, "highest_filled_orbital": {"eV": 0.46, "percent_on_the_guest": 14}, "lowest_empty_orbital": {"eV": 1.29}}, "-3": {"is_settled": false, "nearest_atoms_Å": {"Se": [2.55, 2.56], "Ge": [2.57, 2.58, 2.67]}, "largest_move_of_a_host_atom_Å": 1.08, "the_cell's_moment_μB": 1, "moment_on_the_guest_μB": 1.03, "highest_filled_orbital": {"eV": 0.34, "percent_on_the_guest": 11}, "lowest_empty_orbital": {"eV": 1.29, "percent_on_the_guest": 24}}}}}, "structure": {"host": {"relaxed_in": "r²SCAN+rVV10", "relaxed_by": "our DFT code", "cell": {"a": 10.967, "b": 3.797, "c": 4.549}, "sites": [["Ge", "4c", 0.1245, 0.25, 0.1161], ["Se", "4c", 0.3517, 0.25, 0.9891]], "starting_structure": "a measured one from the Crystallography Open Database"}, "defect_in_r²SCAN+rVV10": {"supercell_vectors_Å": [[0.0, -3.797, -9.098], [0.0, -11.391, 0.0], [-10.967, 0.0, -4.549]], "the_16_nearest_atoms_from_the_guest_by_charge_Å": {"+3, not settled": [["Se", -0.15, 0.05, -2.52], ["Se", -0.42, 0.02, 2.52], ["Ge", 1.12, -2.18, -0.88], ["Ge", 1.04, 2.29, -0.87], ["Se", -2.11, -1.65, -0.01], ["Se", -2.03, 1.79, 0.02], ["Ge", 2.59, 0.15, 0.81], ["Ge", -2.95, 0.06, 1.61], ["Ge", -2.7, 0.07, -2.85], ["Se", 3.12, -1.77, 2.31], ["Se", 3.0, 2.1, 2.28], ["Se", 3.05, -1.79, -2.49], ["Se", -0.17, -3.71, 2.36], ["Se", -0.05, -3.81, -2.24], ["Se", 3.06, 2.06, -2.47], ["Se", -0.12, 3.93, -2.27]], "+1, not settled": [["Ge", -1.38, 0.08, 2.09], ["Se", -1.47, -2.02, -0.51], ["Ge", 1.75, 1.76, 0.6], ["Ge", 1.78, -1.79, 0.6], ["Ge", -0.67, 0.52, -2.45], ["Se", -1.45, 2.07, -0.66], ["Se", 2.42, 0.04, -1.16], ["Se", -3.75, 0.03, 1.45], ["Ge", -1.1, -3.65, 1.74], ["Se", 1.86, -0.04, 3.86], ["Ge", 1.77, 1.8, -3.46], ["Se", -1.4, -1.85, 3.61], ["Se", 2.03, 3.79, -0.78], ["Ge", 1.71, -1.95, -3.54], ["Se", -3.22, -0.04, -2.98], ["Se", 2.01, -3.82, -0.8]], "0, not settled": [["Ge", -1.48, 0.14, 2.06], ["Se", -1.55, -1.97, -0.52], ["Ge", 1.74, 1.81, 0.58], ["Se", 2.21, 0.25, -1.33], ["Ge", 1.38, -1.94, 1.07], ["Ge", -0.69, 0.48, -2.48], ["Se", -1.47, 2.09, -0.72], ["Se", -3.85, 0.11, 1.4], ["Ge", -1.22, -3.58, 1.75], ["Se", 1.78, 0.09, 3.81], ["Se", 1.82, -3.72, -0.75], ["Ge", 1.65, 1.9, -3.39], ["Se", -1.55, -1.78, 3.6], ["Ge", 1.62, -1.82, -3.56], ["Se", 1.93, 3.87, -0.78], ["Se", 3.86, -1.67, 1.38]], "-3, not settled": [["Se", 2.01, -0.07, -1.5], ["Ge", 1.55, -1.27, 1.53], ["Ge", -1.4, 0.01, 2.14], ["Se", -1.66, -1.9, -0.45], ["Se", -1.35, 2.17, -0.23], ["Ge", 1.37, 1.96, 0.96], ["Ge", -0.68, 0.36, -2.57], ["Ge", 0.98, -1.53, -3.32], ["Se", -3.82, 0.09, 1.69], ["Se", 1.87, -0.19, 3.76], ["Ge", -1.22, -3.64, 1.76], ["Ge", -0.16, 3.71, 2.06], ["Se", 1.8, -3.8, -0.76], ["Se", 1.97, 3.7, -0.83], ["Ge", 1.79, 1.85, -3.42], ["Ge", -0.74, 2.95, -3.04]], "-4, not settled": [["Ge", -1.37, 0.03, 2.1], ["Ge", 1.29, 1.93, 0.96], ["Ge", 1.52, -1.34, 1.5], ["Se", -1.63, -1.88, -0.46], ["Se", 2.03, -0.06, -1.54], ["Se", -1.34, 2.21, -0.29], ["Ge", -0.61, 0.31, -2.56], ["Ge", 1.07, -1.54, -3.36], ["Se", -3.79, 0.11, 1.63], ["Se", 1.81, -0.2, 3.74], ["Ge", -1.2, -3.61, 1.77], ["Ge", -0.27, 3.72, 1.98], ["Ge", -0.68, 2.91, -3.01], ["Se", 1.85, -3.77, -0.8], ["Ge", 1.81, 1.88, -3.4], ["Se", 2.01, 3.7, -0.83]]}}}, "notes": {"on all the methods": ["Charges from +6 to −4 were calculated, in a supercell of 48 atoms whose images lie 9.9 Å apart. There, at one mean-value k-point, away from Γ, VASP relaxed 53 defect structures with PBEsol, and then, with r²SCAN+rVV10, the best at each charge that the defect held. A relaxation stops, often at its first step in the second functional, once it is predicted to gain under 4 meV more in the first or 8 meV in the second (16 after its first step), and that gain is counted. One that runs out of steps may have up to 50 meV left. The size correction (after Kumagai and Oba) uses a static permittivity of 17 to 22 by axis.", "Only its likeliest places were calculated, so a lower one may have been missed.", "A guest that takes a host atom's site, and leaves that atom between the others, can count as this defect too, but the search often misses such forms. The values aren't compared with those of the two as separate defects, which may cost less.", "Only the nearest neighbours are listed, so longer bonds may be left out.", "Every value leaves out spin–orbit coupling, which in r²SCAN+rVV10 narrows the host's gap by 0.02 eV (2%).", "The host was relaxed with its symmetry kept. On a coarser k-mesh that both codes took, VASP's gap with the supercell's PAW files differs from our DFT code's in HSE06 by −0.004 eV (−0.3%), and in DD-RSH-CAM by +0.037 eV (+2.8%).", "DD-RSH-CAM's share of exact exchange comes from the electronic permittivity in r²SCAN, and wasn't made self-consistent. Fitted to the screening in the random-phase approximation on r²SCAN's bands, its inverse range is 1.23 Å⁻¹.", "The search can miss a lower structure. In the quickest 59 settled defects of a random sample, twelve further random starting structures at each charge that they held lowered the least energy at some Fermi level by over 0.1 eV in 8, in r²SCAN's first supercell, and by up to 1.3 eV (26% of that gap). This record's search had no such random structures.", "These energies are the first supercell's alone, at one k-point. ", "To scale any error here, 0.1 eV is 7.4% of this crystal's gap in HSE06. The tests and other runs of ours that the methods' notes cite mostly used earlier builds of the programs."], "on r²SCAN+rVV10": ["The band edges are HSE06's, by our DFT code, 1.4 eV apart, with the top placed by VASP. Aligned by the mean electrostatic potential, HSE06's valence-band top lies 0.15 eV below r²SCAN+rVV10's, and its conduction-band bottom 0.19 eV above r²SCAN+rVV10's, whose gap is 1.02 eV with the supercell's settings. Unless it is said below, a deep level stays put while those edges move, so its depth changes by that edge's shift.", "The defect's levels aren't settled, since at a charge of +2, −1, −2 and −4 a rearrangement reached the far half of the cell. Started from the same rearrangement, the perfect supercell gains nothing that matters in PBEsol, so the rearrangement is the defect's own, and reaches too far for this cell.", "The study goes on without counting those runs of the defect, so none of the numbers below is settled. That leaves no calculated state at a charge of −1, though one there may be stable. It may lie far lower, so any formation energy below may be far too high, and any charge beyond those that were calculated is a guess. As the Fermi level rises through the gap, the defect's charge goes from +3 to +1, then 0, then −3, then −4. (+3/+1) lies 0.51 eV above the valence-band top and 0.85 eV below the conduction-band bottom. It takes more than one electron at once, but there the charge +2 lies 0.02 eV higher, so near that a negative U isn't shown. (+1/0) lies 0.76 eV above the valence-band top and 0.60 eV below the conduction-band bottom. (0/−3) isn't settled: at a charge of −1, a state that holds its hole may be missing. The charge of 0 may not be stable at all, since the state at a charge of −1 may lie lower. (−3/−4) lies 1.26 eV above the valence-band top and 0.10 eV below the conduction-band bottom.", "At a charge of +1, with one unpaired electron and 82% of the atoms' spin on one Mo, it has 4 Ge at 2.50 to 2.60 Å and 3 Se at 2.55 to 2.68 Å, and one Ge atom has moved 0.9 Å away from it.", "Formation energy, not settled: 3.87 eV with the Fermi level in mid-gap (2.17 eV at the valence-band top and 2.78 eV at the conduction-band bottom), under the conditions of growth that favour the defect most, with a chemical potential, counted from the element at 0 K, of −1.37 eV for Mo, in equilibrium with elemental Ge, solid GeSe₂ from the Materials Project and solid MoSe₂ from the Materials Project. These energies put the crystal 12 meV per atom above its competing phases of other formulas, which is within the functional's error, so it is taken as level with them, which narrows the chemical potentials' range or fixes them.", "At a charge of 0 the defect can capture a hole from the valence-band top, which frees 0.76 eV. Its luminescence isn't settled, since its levels aren't, so these numbers are only for information. The atoms then move, by 7.3 amu^½ Å in mass-weighted distance, and give 0.24 eV to phonons, so the emission peaks at 0.52 eV. Of that relaxation, 0.06 eV is the correction for the cell's size, mostly for the ions' polarisation beyond it. The motion and its forces are only those within the cell. By the forces that set off that motion, the phonons' mean energy is 15 meV, and so the Huang–Rhys factor is 16. That makes the band 0.14 eV wide at half its height in the cold, and 0.27 eV at 300 K. The two states' parabolas cross 0.28 eV up, which is the classical barrier to capture without light. Any error in HSE06's gap passes into these energies.", "At a charge of +6, +4, +2, −1, −2, −3 and −4 at least one starting structure didn't settle, or moved atoms too far out for this cell, and is left out. Where Mo has a partly filled d or f shell, its levels are less sure, since r²SCAN misplaces such a shell. The spin isn't settled, since with three unpaired electrons the charge of +1 lies only about 0.12 eV higher than with one; and with no unpaired electrons the charge of 0 lies only about 0.01 eV higher than with two; and with two unpaired electrons the charge of −4 lies only about 0.08 eV higher than with none. That near the conduction-band bottom, and at so high a charge, (−3/−4) may not lie in the gap at all, given the error of the correction for the cell's size.", "These further numbers aren't settled. States at a charge of +2, −1, −2 and −4 aren't counted, since a rearrangement reached the far half of the cell. If they are counted, then by r²SCAN+rVV10's own states, at +6, +5, +4, +3, +2, +1, 0, −1, −2, −3 and −4, (+3/+2) lies 0.48 eV above the valence-band top, (+2/+1) lies 0.54 eV above the valence-band top, the metastable (−1/−2) lies 0.56 eV above the valence-band top, (0/−2) lies 0.56 eV below the conduction-band bottom, (−2/−4) lies 0.03 eV below the conduction-band bottom, the uncounted state at a charge of −1 misses being stable by 0.24 eV and the uncounted state at a charge of −4 misses being stable by 0.48 eV.", "The chemical potentials rest on energies at 0 K in r²SCAN+rVV10, by our DFT code, of the elements, the host and any competing phases, each relaxed within its symmetry and searched for lower magnetic states in small cells. Those phases were picked from lists of known and predicted crystals by earlier calculations and learned potentials' estimates, so one may have been missed. Unmeasured cells that seem to be only the host with a little of the guest weren't counted."], "on HSE06": ["The defect's levels aren't settled, since at a charge of +2, −1, −2 and −4 a rearrangement reached the far half of the cell. Started from the same rearrangement, the perfect supercell gains nothing that matters in PBEsol, so the rearrangement is the defect's own, and reaches too far for this cell. The study goes on without counting those runs of the defect, so none of the numbers below is settled. That leaves no calculated state at a charge of −1, though one there may be stable. It may lie far lower, so any formation energy below may be far too high, and any charge beyond those that were calculated is a guess.", "Our DFT code then relaxed the perfect cell and 20 of the defect's structures in HSE06, on the same lattice but without dispersion forces. The perfect cell's atoms moved by up to 0.01 Å, which gained 0.01 eV, and the defect's structures were given the same moves beforehand. The valence-band top and the gap of 1.37 eV are HSE06's by our DFT code for the crystal's own cell, whose atoms were relaxed likewise, but on a k-mesh and with its symmetry kept. That widened the gap by 0.01 eV.", "At each structure's end our DFT code searched for a lower electronic state, with the net spin free. The atoms were held in that search, so it can miss a state that is lower only once they have moved. For the states that count it found none more than 0.03 eV lower.", "As the Fermi level rises through the gap, the defect's charge goes from +3 to +1, then 0, then −3, then −4. (+3/+1) lies 0.55 eV above the valence-band top and 0.81 eV below the conduction-band bottom. It takes more than one electron at once, but there the charge +2 lies 0.00 eV higher, so near that a negative U isn't shown. (+1/0) lies 0.88 eV above the valence-band top and 0.49 eV below the conduction-band bottom. (0/−3) isn't settled: at a charge of −1, a state that holds its hole may be missing. The charge of 0 may not be stable at all, since the state at a charge of −1 may lie lower. (−3/−4) lies 1.34 eV above the valence-band top and 0.02 eV below the conduction-band bottom.", "Counting from the valence-band top, the study from r²SCAN+rVV10's energies, in HSE06's gap of 1.36 eV on r²SCAN's structure, has (+3/+1) at 0.51 eV; (+1/0) at 0.76 eV; (0/−3) unsettled at 1.00 eV; (−3/−4) at 1.26 eV.", "At a charge of +1, with one unpaired electron and 75% of the atoms' spin on one Mo, it has 4 Ge at 2.50 to 2.58 Å and 3 Se at 2.56 to 2.65 Å, and one Ge atom has moved 0.8 Å away from it.", "The defect's own relaxation in HSE06 gained 0.04 eV at +6, 0.14 eV at +5, 0.03 eV at +4, 0.08 eV at +3, 0.03 eV at +2, 0.03 eV at +1, 0.03 eV at 0, 0.04 eV at −2, 0.04 eV at −3 and 0.06 eV at −4.", "At a charge of −3 the defect can capture a hole from the valence-band top, which frees 0.73 eV. Its luminescence isn't settled, since its levels aren't, so these numbers are only for information. The atoms then move, by 20.4 amu^½ Å in mass-weighted distance, and give 0.21 eV to phonons, so the emission peaks at 0.52 eV. By the forces that set off that motion, the phonons' mean energy is 18 meV, and so the Huang–Rhys factor is 12. That makes the band 0.15 eV wide at half its height in the cold, and 0.25 eV at 300 K. The two states' parabolas cross 0.32 eV up, which is the classical barrier to capture without light. Any error in HSE06's gap passes into these energies. This capture is at the level (−2/−3), 0.73 eV above the valence-band top and 0.64 eV below the conduction-band bottom. That isn't among the levels above, since the state at a charge of −2 misses being stable by 0.35 eV where it comes nearest. In that state, it has 3 Se at 2.39 to 2.71 Å and 4 Ge at 2.52 to 2.66 Å.", "At a charge of +6, +4, +2, −1, −2, −3 and −4 at least one starting structure didn't settle, or moved atoms too far out for this cell, and is left out. Where Mo has a partly filled d or f shell, its levels are less sure, since its starting structures and spins come from semilocal functionals, and a hybrid too can misplace such a shell. That near the conduction-band bottom, and at so high a charge, (−3/−4) may not lie in the gap at all, given the error of the correction for the cell's size.", "These further numbers aren't settled. States at a charge of +2, −1, −2 and −4 aren't counted, since a rearrangement reached the far half of the cell before the hybrid's own relaxation. If they are counted, then by HSE06's own states, at +6, +5, +4, +3, +2, +1, 0, −1, −2, −3 and −4, (+3/+2) lies 0.50 eV above the valence-band top, the metastable (−1/−2) lies 0.59 eV above the valence-band top, (+2/+1) lies 0.60 eV above the valence-band top, (+1/−2) lies 0.49 eV below the conduction-band bottom, the uncounted state at a charge of −1 misses being stable by 0.29 eV and the uncounted state at a charge of −4 misses being stable by 0.65 eV."], "on DD-RSH-CAM": ["The defect's levels aren't settled, since at a charge of +2, −1, −2 and −4 a rearrangement reached the far half of the cell. Started from the same rearrangement, the perfect supercell gains nothing that matters in PBEsol, so the rearrangement is the defect's own, and reaches too far for this cell. The study goes on without counting those runs of the defect, so none of the numbers below is settled. That leaves no calculated state at a charge of −1, though one there may be stable. It may lie far lower, so any formation energy below may be far too high, and any charge beyond those that were calculated is a guess.", "Our DFT code then relaxed the perfect cell and 20 of the defect's structures in DD-RSH-CAM, on the same lattice but without dispersion forces. The perfect cell's atoms moved by up to 0.01 Å, which gained 0.00 eV, and the defect's structures were given the same moves beforehand. The valence-band top and the gap of 1.31 eV are DD-RSH-CAM's by our DFT code for the crystal's own cell, whose atoms were relaxed likewise, but on a k-mesh and with its symmetry kept. That hardly changed the gap. DD-RSH-CAM's share of exact exchange falls from 100% at short range to 8% at long range, which is the inverse of the crystal's electronic permittivity, and is half way between at 0.4 Å.", "At each structure's end our DFT code searched for a lower electronic state, with the net spin free. The atoms were held in that search, so it can miss a state that is lower only once they have moved. At a charge of +6 it found a state 0.04 eV lower, with a net moment of 0.0 μB, which isn't counted, since a carrier is in a band or a wide orbital there, which gains too much by exchange with itself in so small a cell.", "As the Fermi level rises through the gap, the defect's charge goes from +3 to +1, then 0, then −3. (+3/+1) lies 0.60 eV above the valence-band top and 0.71 eV below the conduction-band bottom. It takes more than one electron at once, but there the charge +2 lies 0.02 eV higher, so near that a negative U isn't shown. (+1/0) lies 0.84 eV above the valence-band top and 0.47 eV below the conduction-band bottom. (0/−3) isn't settled: at a charge of −1, a state that holds its hole may be missing. The charge of 0 may not be stable at all, since the state at a charge of −1 may lie lower.", "Counting from the valence-band top, the study from r²SCAN+rVV10's energies, in HSE06's gap of 1.4 eV, has (+3/+1) at 0.51 eV; (+1/0) at 0.76 eV; (0/−3) unsettled at 1.00 eV; (−3/−4) at 1.26 eV. That puts (+3/+1) 0.85 eV, (+1/0) 0.60 eV and (−3/−4) 0.10 eV below HSE06's conduction-band bottom.", "The defect's own relaxation in DD-RSH-CAM gained 0.03 eV at +6, 0.16 eV at +5, 0.03 eV at +4, 0.09 eV at +3, 0.03 eV at +2, 0.03 eV at +1, 0.03 eV at 0, 0.03 eV at −2, 0.03 eV at −3 and 0.05 eV at −4.", "At a charge of +3 the defect can capture an electron from the conduction-band bottom, which frees 0.69 eV. Its luminescence isn't settled, since too much of its relaxation depends on how the final state lies in the supercell. The atoms then rearrange, by 31.7 amu^½ Å in mass-weighted distance. An atom moves by 1.5 Å or more, even to the nearest copy of the final structure. Any error in DD-RSH-CAM's gap passes into these energies. The two charges' structures weren't found in matching places and orientations, and copies that are alike in the crystal can differ in energy in this supercell at its one k-point. So the final state was relaxed again from its copy nearest the initial structure, and ended 0.05 eV higher. This capture is at the level (+3/+2), 0.62 eV above the valence-band top and 0.69 eV below the conduction-band bottom. That isn't among the levels above, since the state at a charge of +2 misses being stable by 0.02 eV where it comes nearest. In that state, with two unpaired electrons and 76% of the atoms' spin on one Mo, it has 3 Se at 2.52 to 2.59 Å and 4 Ge at 2.55 to 2.69 Å, and one Ge atom has moved 0.8 Å away from it.", "At a charge of +6, +4, +2, −1, −2, −3 and −4 at least one starting structure didn't settle, or moved atoms too far out for this cell, and is left out. Where Mo has a partly filled d or f shell, its levels are less sure, since its starting structures and spins come from semilocal functionals, and a hybrid too can misplace such a shell.", "These further numbers aren't settled. States at a charge of +2, −1, −2 and −4 aren't counted, since a rearrangement reached the far half of the cell before the hybrid's own relaxation. If they are counted, then by DD-RSH-CAM's own states, at +6, +5, +4, +3, +2, +1, 0, −1, −2, −3 and −4, the metastable (−1/−2) lies 0.62 eV above the valence-band top, (0/−2) lies 0.42 eV below the conduction-band bottom, the uncounted state at a charge of +2 misses being stable by 0.07 eV, the uncounted state at a charge of −1 misses being stable by 0.27 eV and the uncounted state at a charge of −4 misses being stable by 0.68 eV."]}, "run_times": ["HSE06 single point, with a search for lower states, in our DFT code, 2 runs (48 to 49 atoms): 141 to 424 s each on 8 vCPUs (AMD EPYC, Intel Xeon).", "HSE06 relaxation, with a search for lower states, in our DFT code, 22 runs (48 to 49 atoms): 84 to 3,920 s each on 8 vCPUs (AMD EPYC, Intel Xeon).", "HSE06 band edges of the host in our DFT code (8 atoms): 8 s on 16 vCPUs (AMD EPYC).", "HSE06 relaxation of the host's own cell in our DFT code (8 atoms): 38 s on 8 vCPUs (Intel Xeon).", "HSE06 band edges of the host in our DFT code (8 atoms): 20 s on 8 vCPUs (AMD EPYC).", "DD-RSH-CAM single point, with a search for lower states, in our DFT code, 2 runs (48 to 49 atoms): 209 to 267 s each on 8 vCPUs (AMD EPYC).", "DD-RSH-CAM relaxation, with a search for lower states, in our DFT code, 23 runs (48 to 49 atoms): 121 to 4,828 s each on 8 vCPUs (AMD EPYC, Intel Xeon).", "DD-RSH-CAM band edges of the host in our DFT code (8 atoms): 10 s on 16 vCPUs (AMD EPYC).", "DD-RSH-CAM relaxation of the host's own cell in our DFT code (8 atoms): 96 s on 8 vCPUs (Intel Xeon).", "DD-RSH-CAM band edges of the host in our DFT code (8 atoms): 53 s on 8 vCPUs (Intel Xeon)."]}